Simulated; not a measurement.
{"formula": "Mn3Co5", "space_group": "Cmmm", "property": "magnetocrystalline anisotropy and orbital moments", "method": {"name": "r²SCAN with spin–orbit coupling, in the projected form, by second variation, summed by tetrahedra, without the spins' canting", "program": "dft", "known_error": "On 20 ferromagnetic metals in our tests, given their measured structures and orders, it had the measured easy direction for 16 and the anisotropy constant within a factor of two for 10, but another order can reverse its sign. r²SCAN has no unique form for spins that can tilt. On 60 random magnets with small cells, in the DFT code but with smearing, older PAW data and coarser k-meshes, the spin–orbit part in its multicollinear form, which we trust less, differed from the projected form's by a median of 21%, and had the other sign for 6."}, "notes": ["These values belong to the calculated collinear order, which may well not be the real one, and another order would have others.", "The anisotropy field is 2K/M, the magnetic hardness is √(K/μ₀M²), and the bound on the energy product is for a coercivity as large as that field.", "The anisotropy is for 0 K, and includes the dipolar energy. We haven't tested the orbital moments against measurements.", "An element's sites are numbered as they come in the structure.", "The remaining notes are on the crystal's structure and ground state.", "r²SCAN puts the magnetic metals Cr, Fe and Co too low in energy beside many of their compounds, so one that has been made can seem unstable, most of all where that element is among its competing phases.", "r²SCAN can give a metal moments that are too large, or that the real one lacks, and can choose the wrong order.", "r²SCAN's large moments on Mn made several metals' volumes over 5% too large in our tests."], "structure": {"cell": {"a": 5.707, "b": 8.064, "c": 4.033}, "sites": [["Mn", "2a", 0, 0, 0], ["Mn", "4j", 0, 0.2455, 0.5], ["Co", "2b", 0.5, 0, 0], ["Co", "4e", 0.25, 0.25, 0], ["Co", "4h", 0.2601, 0, 0.5]], "relaxed_in": "r²SCAN", "starting_structure": "a calculated one from the Alexandria database"}, "values": {"anisotropy_constant_MJ_per_m3": 0.14, "anisotropy_energy_meV_per_magnetic_atom": 0.01, "easy_axis": "b", "hard_axis": "a", "direction_is_clear_of_the_k_point_error": true, "anisotropy_field_T": 0.15, "magnetic_hardness_parameter": 0.18, "bound_on_the_energy_product_kJ_per_m3": 259, "spin_magnetisation_T": 2.27, "orbital_moments_μB": {"spins along b": {"Mn1": 0.014, "Mn2": 0.013, "Co1": 0.08, "Co2": 0.051, "Co3": 0.066}, "spins along c": {"Mn1": 0.015, "Mn2": 0.013, "Co1": 0.077, "Co2": 0.063, "Co3": 0.052}}}, "ground_state": {"method": "r²SCAN", "program": "dft", "energy_above_hull_meV_per_atom": 18, "magnetic_order": "ferromagnetic"}, "notes_on_the_results": {"notes": ["Spin–orbit coupling is added to the collinear state by second variation. In r²SCAN the spin moments within atomic spheres are Mn1 3.27, Mn2 3.19, Co1 2.22, Co2 1.71, Co3 1.75 μB. The magnetic atoms are taken to be those of Mn1, Mn2, Co1, Co2 and Co3.", "The easiest direction is b. Spins along c cost 0.0101 meV per magnetic atom more, and along a, the hardest, 0.0279. The barrier between the first two is K = 0.139 MJ/m³, to within about 0.014 from the k-points and how they are summed.", "In meV per magnetic atom, the energy along c less that along b is made of +0.0100 from spin–orbit coupling in second variation with smearing, −0.0003 from removing the smearing and +0.0003 from the dipolar fields between the atoms (without a sample's shape). Half the change in each element's spin–orbit energy is Mn −0.0052, Co +0.0153. That splits what two elements cause together equally between them, and would add up to the first part if second order were exact.", "Orbital moments are means over a site's atoms, projected on orthogonalised (Löwdin) atomic orbitals, in second variation, and positive where parallel to the atom's spin.", "The dipolar part is summed over the spin density of the run without spin–orbit coupling. It leaves out each atom's field on itself, taking an atom to be all the points that lie nearest to it.", "In its projected form, r²SCAN sees the spin density only along the direction that is being tested, so a tilt of the spins away from that direction has no exchange field. Symmetry lets the spins cant when they lie along some of these directions. The projected form leaves out the energy of that canting, which can exceed the whole anisotropy, and reverse its sign.", "The finest k-mesh has 4,096 points. The directions' energies are summed on it by tetrahedra, which have no smearing but converge more slowly with the k-mesh. The density, the spin and orbital moments and the elements' shares have a Gaussian smearing of 0.1 eV. The PAW data and the cutoff, of 561 eV, are the defaults of the DFT code."]}, "run_times": {"this_property": ["r²SCAN single point (8 atoms, 512 k-points, spin-polarised): 37 s on 4 vCPUs (Intel Xeon).", "NumPy and SciPy, dipolar sum over the spin density: 4 s on 4 vCPUs (Intel Xeon).", "r²SCAN single point with force-theorem magnetic anisotropy, continued from the converged state (8 atoms, 512 k-points, 4,096-point k-mesh for the non-self-consistent bands, spin-polarised): 6.5 min on 4 vCPUs (Intel Xeon).", "Together these used 29 vCPU-minutes."]}}